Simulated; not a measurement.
{"about": "The threshold displacement energy is the least kinetic energy that one atom of a crystal has to be given for a defect to be left behind. It decides which ions and electrons damage the crystal in plasma etching, ion implantation and electron microscopy, and it depends strongly on the direction of the kick. This record gathers one atom's thresholds in all the directions that were calculated, each of which has a record of its own. Simulators of implantation and radiation damage take the mean over directions. The damage may be among any of the crystal's elements, and not only the struck one.", "case": "Si, bonded to 4 C, in SiC (4H structure)", "method": "Born–Oppenheimer molecular dynamics in r²SCAN, in VASP (plane waves to 400 eV, the PAW files Si_GW, C_GW_new, the Γ point alone, no spin, and Gaussian smearing of 0.1 eV), in a cell of 192 atoms at the lattice constants of r²SCAN. One atom of the relaxed crystal is given the kick, and our own velocity Verlet integrator moves the atoms on VASP's forces. Friction on the half of the atoms that lie farthest from the kick stands in for the rest of the crystal. A trajectory ends once every atom is back on a site of its own element, though not necessarily its first one, or once the damage has stopped changing. What is left is then relaxed, and counts as damage if an atom is still out of place and the cell lies over 0.5 eV above the perfect one. The kick is raised in strides of 20%, or more while no atom gets far, and the first stride that leaves damage is halved. Where an atom first went over 1.8 bonds and came back, at under two thirds of the threshold, the kicks 9.5% on either side are tried too. Of this element's two sites, the struck one is that with an atom of the other element 3.15 Å away along c.", "limits": "The nuclei are classical and start at rest, with no thermal or zero-point motion, which would blur the threshold. The electrons stay in their lowest state without spin, so excited states and doping play no part. The cell as a whole is neutral, though a vacancy and an interstitial in it can take opposite charges. Damage counts as lasting if it's still there at the end, however small the barrier to its healing, so much of it may not survive at room temperature. A stronger kick doesn't always leave more damage, and a narrow window of damage can be missed between the kicks that were tried, or below them.", "tests_of_the_method": "The cell's size, the friction and the rules for ending a trajectory were tested without DFT, on 180 thresholds in eight classical models of Si, diamond, SiC, GaN, CdTe, quartz and MgO, against longer runs in cells of about 4,000 atoms with no friction, and with the damage relaxed in both. Of the thresholds for any damage, 60% were the same and 86% within 20%, but 8% differed by over a factor of 1.5, and those for a vacancy and an interstitial did about as well. In the same models a search in steps of 9.5% found a lower window of damage in a tenth of the cases, a median 30% lower. The PAW files' errors at short range are from two free atoms' energy in r²SCAN, in VASP at 400 eV, less that with all electrons, in PySCF. Of 24 relaxed vacancy–interstitial pairs that were drawn at random (in Al2O3, AlN, GaAs, Ge, MgO, Si3N4, SiC, SiGe, SiO2), and run for 0.5 ps at about 250 K, 24 lasted. ", "lab_check": "In tetrahedral semiconductors this method passed its check against measurements. It sets r²SCAN's least threshold for a vacancy and an interstitial, over 10 to 16 directions, against one study's least threshold for each atom, as measured by irradiation with electrons: Si in Si, 10.4 against 12.9 eV (−19%, Loferski and Rappaport, Phys. Rev. 111, 432 (1958)); Ge in Ge, 9.52 against 14.5 eV (−34%, Loferski and Rappaport, Phys. Rev. 111, 432 (1958)); C in diamond, 31.1 against 35 eV (−11%, Phys. Rev. B 14, 3690 (1976)); C in SiC (3C), 18 against 21 eV (−14%, Limoge, C. R. Physique 9, 370 (2008)); As in GaAs, 10.4 against 10 eV (+4%, Barry et al., IEEE Trans. Nucl. Sci. 37, 1726 (1990)); P in InP, 10.4 against 8 eV (+30%, Massarani and Bourgoin, Phys. Rev. B 34, 2470 (1986)); Ga in GaN, 23.7 against 19 eV (+25%, IEEE Trans. Nucl. Sci. (2002)). The median error is 19%, against a pass mark of 25%. Of the 13 pairs whose measured values differ by a factor of 1.5 or more, 11 are in the right order, against a mark of 80%, and the error in their log ratios is 32% of those ratios' size, against a mark of 50%. Our rule for an empty site was changed after InP's first results had been seen. That is 7 of the 14 atoms that were planned, and the rest were left out for their cost and their little use in chips. Indium in InP wasn't among them, as its two measurements disagree (3 to 4 eV, and 6.7), but our 10.4 eV is at least 55% over both, and with 6.7 the pairs' order would just miss its mark. Our damage may be among any element and has to last only a picosecond or less, whereas a measurement is put down to one element, and sees only defects that last far longer.", "crystal_in_r²SCAN": {"name": "SiC (4H structure)", "axes_in_which_directions_are_indexed_Å": {"a": [3.077, 0.0, 0.0], "b": [-1.539, 2.665, 0.0], "c": [0.0, 0.0, 10.075]}, "volume_per_atom_Å³": 10.33, "masses_Da": {"Si": 28.08, "C": 12.01}, "shortest_distance_between_the_supercell's_images_Å": 13.7, "the_struck_atom's_bonds_Å": {"C": [1.88, 1.88, 1.88, 1.89]}, "the_struck_atom's_Bader_charge": 2.74, "mean_Bader_charges": {"Si": 2.74, "C": -2.74}}, "threshold_in_r²SCAN_for_any_lasting_damage": {"least_found": {"eV": 19.7, "direction": "random direction 2, along [1 −0.01 −0.99 −0.23], 4° from pointing at a bonded neighbour", "note": "The site that is emptied is one of C."}, "mean_over_random_directions": {"eV": 52.4, "standard_error_eV": 11.3, "standard_error_as_percent": 22, "directions": 6, "note": "In 2 of its 6 directions, the kick empties a site of another element, and none of Si."}}, "threshold_in_r²SCAN_for_a_vacancy_and_an_interstitial": {"least_found": {"eV": 19.7, "direction": "random direction 2, along [1 −0.01 −0.99 −0.23], 4° from pointing at a bonded neighbour", "note": "The site that is emptied is one of C."}, "mean_over_random_directions": {"eV": 53.9, "standard_error_eV": 12.4, "standard_error_as_percent": 23, "directions": 6, "note": "In 3 of its 6 directions, the kick empties a site of another element, and none of Si."}}, "by_direction_in_r²SCAN": [{"direction": "about 3° off [0 0 0 1], 3° from pointing at a bonded neighbour", "unit_vector": [0.003, 0.052, 0.999], "for_any_lasting_damage_eV": 59.0, "for_a_vacancy_and_an_interstitial_eV": 64.5, "note": "The site that is emptied is one of C."}, {"direction": "about 3° off [0 0 0 −1], 68° from pointing at a bonded neighbour", "unit_vector": [-0.008, -0.052, -0.999], "for_any_lasting_damage_eV": 84.8, "for_a_vacancy_and_an_interstitial_eV": 84.8, "note": "The site that is emptied is one of C. In this direction the damage was watched three times as long as in others, since that of one kick had healed, or seemed to change, after the usual time."}, {"direction": "about 3° off [1 1 −2 0], 37° from pointing at a bonded neighbour", "unit_vector": [0.454, 0.891, -0.006], "for_any_lasting_damage_eV": 53.8, "for_a_vacancy_and_an_interstitial_eV": 53.8, "note": "The site that is emptied is one of C."}, {"direction": "about 3° off [1 0 −1 0], 17° from pointing at a bonded neighbour", "unit_vector": [0.873, 0.484, -0.049], "for_any_lasting_damage_eV": 23.7, "for_a_vacancy_and_an_interstitial_eV": 26.0, "note": "The site that is emptied is one of C."}, {"direction": "about 3° off the line of one of its bonds, towards that neighbour, 3° from pointing at a bonded neighbour", "unit_vector": [-0.051, -0.946, -0.32], "for_any_lasting_damage_eV": 21.6, "for_a_vacancy_and_an_interstitial_eV": 23.7, "note": "The site that is emptied is one of C."}, {"direction": "about 3° off the line of one of its bonds, away from that neighbour, 69° from pointing at a bonded neighbour", "unit_vector": [-0.043, 0.932, 0.359], "for_any_lasting_damage_eV": 23.7, "for_a_vacancy_and_an_interstitial_eV": 23.7}, {"direction": "random direction 1, along [−0.2 −0.8 1 0.35], 54° from pointing at a bonded neighbour", "unit_vector": [-0.157, -0.796, 0.584], "for_any_lasting_damage_eV": 64.5, "for_a_vacancy_and_an_interstitial_eV": 64.5}, {"direction": "random direction 2, along [1 −0.01 −0.99 −0.23], 4° from pointing at a bonded neighbour", "unit_vector": [0.8, 0.452, -0.394], "for_any_lasting_damage_eV": 19.7, "for_a_vacancy_and_an_interstitial_eV": 19.7, "note": "The site that is emptied is one of C."}, {"direction": "random direction 3, along [1 −0.61 −0.39 0.7], 33° from pointing at a bonded neighbour", "unit_vector": [0.545, -0.072, 0.836], "for_any_lasting_damage_eV": 93.0, "for_a_vacancy_and_an_interstitial_eV": 102.0, "note": "The site that is emptied is one of C. In this direction the damage was watched three times as long as in others, since that of one kick had healed, or seemed to change, after the usual time.", "doubts": ["Some of these results are doubtful; see the notes after them."], "notes_on_the_results": {"doubts": ["At 97.2 eV a site of C is filled only by an atom of Si that is 0.59 bonds from it, and could also be called empty, so the threshold for a vacancy may rest on our rule for an empty site."]}}, {"direction": "random direction 4, along [0 1 −1 0.21], 68° from pointing at a bonded neighbour", "unit_vector": [-0.002, 0.928, 0.373], "for_any_lasting_damage_eV": 23.7, "for_a_vacancy_and_an_interstitial_eV": 23.7}, {"direction": "random direction 5, along [0.71 0.07 −0.78 1], 22° from pointing at a bonded neighbour", "unit_vector": [0.302, 0.209, 0.93], "for_any_lasting_damage_eV": 64.5, "for_a_vacancy_and_an_interstitial_eV": 64.5}, {"direction": "random direction 6, along [0.83 −1 0.17 −0.06], 51° from pointing at a bonded neighbour", "unit_vector": [0.768, -0.629, -0.121], "for_any_lasting_damage_eV": 49.1, "for_a_vacancy_and_an_interstitial_eV": 49.1, "note": "The site that is emptied is one of C."}], "structures": {"about": "Lengths are in Å, positions are Cartesian, and atoms are counted from 0.", "primitive_cell": {"symbols": ["Si", "Si", "Si", "Si", "C", "C", "C", "C"], "cell": [[3.0771, 0.0, 0.0], [-1.5386, 2.6649, 0.0], [0.0, 0.0, 10.075]], "positions": [[1.5386, 2.6649, 10.0748], [0.0, 0.0, 5.0373], [0.0, 1.7766, 2.519], [1.5386, 0.8883, 7.5565], [0.0, 0.0, 1.8881], [0.0, 0.0, 6.9256], [0.0, 1.7766, 4.4136], [1.5386, 0.8883, 9.4511]]}, "struck_atom_of_the_primitive_cell": 0, "supercell_in_primitive_vectors": [[-3, 0, 1], [3, 0, 1], [5, 4, 0]], "struck_atom_of_the_supercell": {"number": 0, "starts_at": [-4.616, 2.665, 20.15]}}, "run_times": ["a leg of a r²SCAN trajectory in VASP, 272 runs (192 atoms): 285 to 3,927 s each on 32 vCPUs (AMD EPYC, Intel Xeon).", "r²SCAN relaxation after a trajectory, in VASP, 21 runs (192 atoms): 362 to 1,578 s each on 32 vCPUs (AMD EPYC, Intel Xeon)."]}